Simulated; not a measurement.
{"formula": "BaFe12O19", "space_group": "P6_3/mmc", "property": "magnetocrystalline anisotropy and orbital moments", "method": {"name": "r²SCAN with spin–orbit coupling, in the projected form, by second variation, without the spins' canting", "program": "dft", "known_error": "On insulators with first-row d³ or high-spin d⁵ ions in our tests, it missed the measured anisotropy by up to 0.35 meV per magnetic atom. On eight of those in the DFT code, second variation missed by up to 0.13 meV, which was half of that crystal's measured value, and gave the wrong sign for one with a tiny anisotropy. r²SCAN has no unique form for spins that can tilt. On 60 random magnets with small cells, in the DFT code but with older PAW data and coarser k-meshes, the spin–orbit part in its multicollinear form, which we trust less, differed from the projected form's by a median of 21%, and had the other sign for 6."}, "notes": ["The anisotropy is for 0 K, and includes the dipolar energy. We haven't tested the orbital moments against measurements.", "The remaining notes are on the crystal's structure and ground state.", "In our tests on oxides, the gap in r²SCAN with a U missed measured ones by 0.5 eV on average, and was about as often too wide as too narrow.", "r²SCAN+U can choose the wrong magnetic order, or give one to a crystal that really has none."], "caution": "Some of these results are doubtful; see the notes after them.", "structure": {"cell": {"a": 5.912, "c": 23.184}, "sites": [["Ba", "2c", "1/3", "2/3", 0.25], ["Fe", "2a", 0, 0, 0], ["Fe", "2b", 0, 0, 0.25], ["Fe", "4f", "1/3", "2/3", 0.5273], ["Fe", "4f", "1/3", "2/3", 0.6904], ["Fe", "12k", 0.1686, 0.3372, 0.1083], ["O", "4e", 0, 0, 0.1514], ["O", "4f", "1/3", "2/3", 0.0548], ["O", "6h", 0.818, 0.636, 0.25], ["O", "12k", 0.1566, 0.3132, 0.5521], ["O", "12k", 0.4977, -0.0046, 0.1494]], "relaxed_in": "r²SCAN+U (U = 2.5 eV on Fe)", "starting_structure": "a measured one from the Crystallography Open Database"}, "values": {"anisotropy_constant_MJ_per_m3": 0.25, "anisotropy_energy_meV_per_magnetic_atom": 0.046, "easy_axis": "c", "direction_is_clear_of_the_known_error": false, "spin_magnetisation_T": 0.66, "orbital_moments_μB": {"spins along c": {"Fe1": 0.015, "Fe2": 0.019, "Fe3": 0.018, "Fe4": 0.016, "Fe5": 0.016, "O1": 0.003, "O2": 0.003}, "spins along a": {"Fe1": 0.015, "Fe2": 0.017, "Fe3": 0.019, "Fe4": 0.017, "Fe5": 0.016, "O1": 0.002, "O2": -0.001}}}, "measured": ["The measured direction of the moments is along c, at room temperature, by magnetometry, on a film (Zhang et al., Scientific Reports, 2017).", "A measured direction is that of the real order, which may not be the calculated one, and can change with temperature.", "Measured: magnetic anisotropy constant 0.33 MJ/m³ (M-type hexagonal ferrite, 293 K).", "Measured: magnetic anisotropy constant 0.33 MJ/m³ (K1).", "Measured: saturation magnetisation 0.48 T (M-type hexagonal ferrite).", "Measured: saturation magnetisation 0.46 T (magnetoplumbite, ceramic, sintered permanent magnet)."], "ground_state": {"method": "r²SCAN+U", "program": "dft", "energy_above_hull_meV_per_atom": 0, "magnetic_order": "ferrimagnetic"}, "notes_on_the_results": {"notes": ["In the calculated order, spins are parallel out to 3.05 Å, and opposed in all of the Fe1–Fe3 pairs at 3.47 Å and in all of the Fe3–Fe5 pairs at 3.50 Å. An element's sites are numbered as they come in the structure. The real crystal's pattern can be another.", "Spin–orbit coupling is added to the collinear state by second variation. In r²SCAN the spin moments within atomic spheres are Fe1 3.84, Fe2 3.58, Fe3 −3.58, Fe4 −3.73, Fe5 3.78, O1 0.42, O2 0.10, O3 0.04, O4 0.10, O5 0.20 μB. This calculation leaves out the U, so its moments and gap differ from the ground state's. The magnetic atoms are taken to be those of Fe1, Fe2, Fe3, Fe4 and Fe5. Without spin–orbit coupling, and on a rough k-mesh, the gap is about 1.0 eV.", "The easy axis comes out as c. Spins at right angles to it, along a, cost 0.046 meV per magnetic atom more, so K = 0.253 MJ/m³. K is less than semilocal functionals usually miss by in an insulator, so which direction is easier isn't settled.", "In meV per magnetic atom, the energy along a less that along c is made of +0.046 from spin–orbit coupling in second variation and +0.000 from the dipolar fields between the atoms (without a sample's shape). Half the change in each element's spin–orbit energy is Ba −0.002, Fe +0.038, O +0.009. That splits what two elements cause together equally between them, and would add up to the first part if second order were exact.", "Orbital moments are means over a site's atoms, projected on orthogonalised (Löwdin) atomic orbitals, in second variation, and positive where parallel to the atom's spin.", "The anisotropy field 2|K|/M would be 0.96 T and the hardness 0.85, but no field, magnetic hardness or energy product is given as a value, since K's sign isn't settled.", "The dipolar part is summed over the spin density of the run without spin–orbit coupling. It leaves out each atom's field on itself, taking an atom to be all the points that lie nearest to it. With touching spheres as the atoms, it would be +0.005 meV per magnetic atom, in place of +0.000.", "In its projected form, r²SCAN sees the spin density only along the direction that is being tested, so a tilt of the spins away from that direction has no exchange field. Symmetry lets the spins cant when they lie along some of these directions. The projected form leaves out the energy of that canting, which can exceed the whole anisotropy, and reverse its sign. Second variation in the multicollinear form, which includes canting but can also give an ion a false anisotropy, above all one of spin ½, would make the whole energy along a less that along c +0.067 meV per magnetic atom, in place of +0.046.", "The finest k-mesh has 400 points, with a smearing of 0.05 eV. The directions are compared by their free energies at that smearing. The PAW data and the cutoff, of 594 eV, are the defaults of the DFT code."]}, "run_times": {"this_property": ["r²SCAN single point, 2 runs (64 atoms, spin-polarised): 21 s (16 k-points) and 47 s (50 k-points) on 16 vCPUs (Intel Xeon).", "NumPy and SciPy, dipolar sum over the spin density: 50 s on 16 vCPUs (Intel Xeon).", "r²SCAN single point with force-theorem magnetic anisotropy, continued from the converged state, 3 runs (64 atoms, 50 k-points, spin-polarised): from 4.3 min to 13 min (400-point k-mesh for the non-self-consistent bands) on 16 vCPUs (Intel Xeon), summing to 26 min.", "Together these used 7.5 vCPU-hours."]}}